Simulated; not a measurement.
{"formula": "NbPt2Be", "space_group": "P4/mmm", "property": "optical response and colour of a metal", "method": {"name": "r²SCAN", "program": "dft", "known_error": "In our tests on 21 metals, its reflectance near 633 nm missed the measured one by 4 percentage points in the median, but by 19 to 28 in copper, TiN and AuAl₂, and in an earlier test by 38 in VN."}, "notes": ["The spectrum is that of independent particles, without local fields or spin–orbit coupling. The free electrons' damping isn't calculated, but taken as 0.1 eV. The transitions between bands are smeared by 0.1 eV, and their lifetimes, which would smooth peaks and dips, are left out.", "A reflectance is a flat surface's at normal incidence, and the colour is that of its mirror reflection in daylight. They and ε are means over polarisations. The film is free-standing and has that mean ε, and the sunlight is AM1.5G. The sphere is far smaller than the wavelength, and a value for a range is a mean over photon energy.", "The lowest plasmon is taken as the first energy at which ε₁ rises through zero with an ε₂ under 2, or under 5 if that zero is sharp."], "structure": {"cell": {"a": 2.791, "c": 7.032}, "sites": [["Nb", "1a", 0, 0, 0], ["Pt", "2h", 0.5, 0.5, 0.2937], ["Be", "1b", 0, 0, 0.5]], "relaxed_in": "r²SCAN", "starting_structure": "a calculated one from the Open Quantum Materials Database"}, "values": {"unscreened_plasma_energy_of_free_electrons_eV": 5.84, "least_unscreened_plasma_energy_over_polarisations_eV": 5.06, "polarisation_of_plasmon_and_onset": "across c", "lowest_plasmon_eV": null, "interband_onset_eV": null, "reflectance_percent": {"450 nm": 49, "550 nm": 61, "633 nm": 60, "650 nm": 59}, "permittivity_at_633_nm": {"ε1": -0.34, "ε2": 29}, "interband_ε2": {"0.5 eV": 28, "0.75 eV": 29, "1 eV": 29, "1.25 eV": 34, "1.5 eV": 31, "2 eV": 28, "3 eV": 15, "5 eV": 11}, "plasmonic_quality_−ε1/ε2_at_633_nm": 0.01, "colour_CIELAB": {"L*": 82, "a*": -4, "b*": 9, "C*": 10}, "sunlight_absorbed_by_an_opaque_piece_percent": 39, "daylight_through_a_10_nm_film_percent": 18, "width_of_hyperbolic_range_eV": 0.0, "absorption_of_a_small_sphere_in_water_um2_per_um3": {"400 to 700 nm": 14, "700 to 1350 nm": 4.4}, "mean_interband_ε2_from_800_to_2500_nm": 31}, "ground_state": {"method": "r²SCAN", "program": "dft", "energy_above_hull_meV_per_atom": 0, "magnetic_order": "none"}, "notes_on_the_results": {"notes": ["The free electrons' plasma energy is 5.84 eV (6.2 across c and 5.1 along c). The plasmon is given for light polarised across c, where the crystal conducts best. That polarisation's ε₁ first rises through zero at 1.56 eV, but with an ε₂ of 30 that is too damped to count as a plasmon. That polarisation has no plasmon up to 24 eV.", "Up to 8 eV, the mean ε₂ of the transitions between bands has a local peak of 33 at 1.3 eV. For light polarised across c, the ε₂ of the transitions between bands is already over 1 at 0.3 eV, the lowest energy that is looked at, so no onset is given.", "At 633 nm, by axis, ε is 0.94 + 30i across c and −2.9 + 25i along c.", "The absorption of a small sphere of it in water has no strong, clear peak between 0.5 and 5 eV, but rises to 47 μm² per μm³ by 5 eV. The sphere's plasmon needs ε₁ near −3.5 and a small ε₂.", "From 3.28 eV to 4.05 eV, ε₁ is negative for one polarisation and positive for another, and that is the widest of several such stretches. But to count as hyperbolic it has to be larger in size than ε₂ in both, and no such range is 0.05 eV wide. Within that stretch it comes nearest at 3.60 eV, where ε is −0.93 + 16i across c and 6.5 + 13i along c."]}, "run_times": {"this_property": ["r²SCAN single point with independent-particle optics (4 atoms, 1,024 k-points, 60 bands, k·p interpolation between the k-points): 83 s on 4 vCPUs (Intel Xeon)."]}}